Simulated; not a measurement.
{"formula": "Y6PdBr10", "space_group": "P-1", "property": "effective masses", "method": {"name": "r²SCAN+rVV10 without spin–orbit coupling or phonons, as the bare bands' conductivity masses, averaged over each edge's carriers at 300 K", "program": "The DFT code and BoltzTraP2 26.3.1", "known_error": "In our tests against HSE06 with spin–orbit coupling, r²SCAN's mean masses were 8% off for the electrons of 12 semiconductors and 13% off for the holes of nine, which were mostly too light."}, "notes": ["A carrier's mass is the harmonic mean over directions.", "The distance to the next band is the least at one k-point, among the states within 0.1 eV of the edge.", "Coordinates of k are in the reciprocal axes of the conventional cell."], "caution": "The crystal's structure or ground state is in some doubt; see the notes after the results.", "structure": {"cell": {"a": 7.213, "b": 9.058, "c": 9.062, "alpha": 108.76, "beta": 97.17, "gamma": 106.13}, "sites": [["Y", "2i", 0.0227, 0.6912, 0.9009], ["Y", "2i", 0.1254, 0.0423, 0.7455], ["Y", "2i", 0.3742, 0.1437, 0.1847], ["Pd", "1a", 0, 0, 0], ["Br", "2i", 0.0898, 0.371, 0.8206], ["Br", "2i", 0.2016, 0.7288, 0.637], ["Br", "2i", 0.2673, 0.084, 0.4645], ["Br", "2i", 0.373, 0.4702, 0.2781], ["Br", "2i", 0.4479, 0.8182, 0.0881]], "relaxed_in": "r²SCAN+rVV10", "starting_structure": "a calculated one from the Materials Project"}, "values": {"electron_mass_mₑ": 0.66, "electron_masses_by_direction_mₑ": {"at 19° from c": 0.43, "at 20° from the normal to the bc plane": 0.64, "at 14° from the normal to the ac plane": 1.6}, "electron_density_of_states_mass_mₑ": 0.96, "effective_density_of_conduction_states_at_300_K_per_cm3": 2.4e+19, "conduction_bottom_at": "zone-boundary point k = (0.5, −0.5, 0)", "distance_to_the_next_conduction_band_eV": 0.13, "hole_mass_mₑ": 1.3, "hole_masses_by_direction_mₑ": {"at 8° from b": 0.64, "at 22° from the normal to the bc plane": 1.7, "at 8° from the normal to the ab plane": 4.4}, "hole_density_of_states_mass_mₑ": 1.6, "effective_density_of_valence_states_at_300_K_per_cm3": 5e+19, "valence_top_at": "zone-boundary point k = (0.5, 0, 0)", "distance_to_the_next_valence_band_eV": 0.14}, "ground_state": {"method": "r²SCAN+rVV10", "program": "dft", "energy_above_hull_meV_per_atom": 14, "magnetic_order": "none"}, "notes_on_the_results": {"notes": ["The remaining notes are on the crystal's structure and ground state.", "In r²SCAN+rVV10, a gap as narrow as this crystal's is often half the real one, or less."]}, "run_times": {"this_property": ["r²SCAN+rVV10 single point with band energies, 5 runs (17 atoms, 48 k-points): from 17 s (bands at 62 k-points) to 54 s (bands at 320 k-points) on 16 vCPUs (AMD EPYC), summing to 2.9 min.", "BoltzTraP2, band interpolation and Boltzmann transport (17 atoms, 5 bands, 577 irreducible k-points): 5 s on 4 vCPUs (AMD EPYC).", "Together these used 47 vCPU-minutes."]}}